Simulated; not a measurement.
{"formula": "LaYO3", "space_group": "Pnma", "property": "point defect", "of": {"defect": "Co on Y's site"}, "method": {"name": "r²SCAN supercell at one k-point, searched from several starting structures in PBEsol, corrected for its size, and set against HSE06's band edges", "program": "VASP 6.6.1, with our DFT code for the band edges and the permittivity, and pydefect 0.10.1 for the correction", "known_error": "Twenty-nine levels of Ti to Cu, nearly all in tetrahedral semiconductors, were 0.2 eV from measured ones on average, but both in gaps of over 3.5 eV were 0.8 too high; formation energies were 0.5 eV off for Schottky and Frenkel pairs, nearly all in halides, and a like calculation of neutral oxygen vacancies was 0.8 eV off."}, "notes": ["Charges from +4 to −4 were calculated, in a supercell of 80 atoms whose images lie 11.8 Å apart. There, at one mean-value k-point, away from Γ, VASP relaxed 78 defect structures with PBEsol, and then, with r²SCAN, the best at each charge that the defect held. A relaxation stops, often at its first step in the second functional, once it is predicted to gain under 4 meV more in the first or 8 meV in the second, and that gain is counted. One that runs out of steps may have up to 50 meV left. The size correction (after Kumagai and Oba) uses a static permittivity of 29 to 58 by axis.", "An electron that might trap itself beside it wasn't sought. Only the nearest neighbours are listed, so longer bonds may be left out.", "The remaining notes are on the crystal's structure and ground state.", "The gap in r²SCAN is typically 20 to 30% too narrow, by our tests."], "caution": "Some of these results are doubtful; see the notes after them.", "structure": {"cell": {"a": 6.089, "b": 8.526, "c": 5.884}, "sites": [["La", "4c", 0.049, 0.25, 0.4843], ["Y", "4a", 0, 0, 0], ["O", "4c", 0.4405, 0.25, 0.6296], ["O", "8d", 0.1937, 0.569, 0.692]], "relaxed_in": "r²SCAN", "starting_structure": "a calculated one from the Materials Project"}, "values": {"stable_charges": null, "transition_levels": null, "formation_energy_with_fermi_level_at_valence_band_top_eV": null, "formation_energy_with_fermi_level_in_mid_gap_eV": null}, "ground_state": {"method": "r²SCAN", "program": "our DFT code", "energy_above_hull_meV_per_atom": 16, "magnetic_order": "none"}, "notes_on_the_results": {"notes": ["The band edges are HSE06's, by our DFT code, 6.3 eV apart. Aligned by the mean electrostatic potential, HSE06's valence-band top lies 0.73 eV below r²SCAN's, and its conduction-band bottom 0.56 eV above r²SCAN's, whose gap is 5.02 eV with the supercell's settings. Unless it is said below, a deep level stays put while those edges move, so its depth changes by that edge's shift.", "The defect's levels aren't settled, since at a charge of +1 and −4 a run didn't finish or didn't settle.", "The study goes on without counting those runs of the defect, so none of the numbers below is settled. As the Fermi level rises through the gap, the defect's charge goes from +4 to +3, then +2, then +1, then 0, then −1, then −2, then −4. (+4/+3) lies 0.21 eV above the valence-band top and 6.10 eV below the conduction-band bottom. (+3/+2) lies 0.65 eV above the valence-band top and 5.66 eV below the conduction-band bottom. (+2/+1) lies 1.12 eV above the valence-band top and 5.19 eV below the conduction-band bottom. (+1/0) lies 1.58 eV above the valence-band top and 4.73 eV below the conduction-band bottom. (0/−1) lies 2.36 eV above the valence-band top and 3.95 eV below the conduction-band bottom. (−1/−2) lies 4.72 eV above the valence-band top and 1.59 eV below the conduction-band bottom. (−2/−4) lies 5.09 eV above the valence-band top and 1.22 eV below the conduction-band bottom. It takes more than one electron at once, but there the charge −3 lies 0.10 eV higher, so near that a negative U isn't shown.", "At a charge of 0, with four unpaired electrons and 78% of the atoms' spin on one Co, it has 6 O at 1.95 to 2.20 Å, where Y had 6 O at 2.24 to 2.29 Å. At a charge of −1, with three unpaired electrons and 90% of the atoms' spin on one Co, it has 6 O at 2.11 to 2.28 Å, where Y had 6 O at 2.24 to 2.29 Å. At a charge of +1, with one unpaired electron and 82% of the atoms' spin on one Co, it has 6 O at 1.92 to 2.07 Å, where Y had 6 O at 2.24 to 2.29 Å. At a charge of +2, with two unpaired electrons and 76% of the atoms' spin on one Co, it has 6 O at 1.90 to 2.00 Å, where Y had 6 O at 2.24 to 2.29 Å. At a charge of −2, with two unpaired electrons and 93% of the atoms' spin on one Co, it has 3 O at 1.92 to 2.08 Å, where Y had 6 O at 2.24 to 2.29 Å (of which 3 O are now 2.97 to 3.10 Å away), and lies 0.9 Å off the site.", "Formation energy, not settled: 0.56 eV with the Fermi level in mid-gap (−2.20 eV at the valence-band top and −6.63 eV at the conduction-band bottom), under the conditions of growth that favour the defect most, with chemical potentials, counted from the elements at 0 K, of −0.37 eV for Co and −6.52 eV for Y, in equilibrium with solid La₂O₃ from the Materials Project, solid Y₂O₃ from the Materials Project and solid LaCoO₃ from the Materials Project. Where the energy is below zero, the defect would form until it had moved the Fermi level. These energies put the crystal 16 meV per atom above its competing phases of other formulas, which is within the functional's error, so it is taken as level with them, which narrows the chemical potentials' range or fixes them.", "At a charge of 0 the defect can capture an electron from the conduction-band bottom, which frees 3.95 eV. Its luminescence isn't settled, since its levels aren't, so these numbers are only for information. The atoms then move, by 8.0 amu^½ Å in mass-weighted distance, and give 1.04 eV to phonons, so the emission peaks at 2.91 eV. Of that relaxation, 0.39 eV is the correction for the cell's size, mostly for the ions' polarisation beyond it. The motion and its forces are only those within the cell. By the forces that set off that motion, the phonons' mean energy is 60 meV, and so the Huang–Rhys factor is 17. That makes the band 0.59 eV wide at half its height in the cold, and 0.65 eV at 300 K. The two states' parabolas cross 2.0 eV up, which is the classical barrier to capture without light. Any error in HSE06's gap passes into these energies.", "At a charge of +1, 0, −1 and −4 at least one starting structure didn't settle, or rearranged the whole cell, and is left out. Where Co has a partly filled d or f shell, its levels are less sure, since r²SCAN misplaces such a shell. At a charge of +4 a state with four unpaired electrons lay lowest in PBEsol, but had some of its charge in a band. So the one that was kept, with no unpaired electrons, may be an excited state, and that charge more stable than it seems. Much of the conduction-band bottom lies on La, whose 4f levels r²SCAN misplaces, so the defect's levels are less sure than usual. That near the valence-band top, and at so high a charge, (+4/+3) may not lie in the gap at all, given the error of the correction for the cell's size."]}, "run_times": {"this_property": ["Our DFT code, r²SCAN single point (20 atoms, 36 k-points): 6 s on 4 vCPUs (AMD EPYC 9R45).", "Our DFT code, HSE06 single point with band energies (20 atoms, 24 k-points, bands at 8 k-points): 1.9 min on 16 vCPUs (AMD EPYC).", "Our DFT code, r²SCAN single point with band energies (20 atoms, 64 k-points, bands at 4 k-points): 11 s on 4 vCPUs (AMD EPYC).", "Our DFT code, r²SCAN DFPT Γ-point phonons, permittivity and Born charges with their ground state (20 atoms, 36 k-points, further k-points of its own for the field's response): 5 s on one H100 GPU.", "pydefect, finite-size charge corrections, 78 runs: 2 to 3 s each on 4 vCPUs, summing to 3.0 min.", "Its runs, timed or not, include those on the perfect crystal, and any on an element, but not those behind its hull of competing phases."]}}